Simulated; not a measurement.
{"material": "amorphous B₈₀C₂₀ at 1.972 g/cm³", "family": "covalent amorphous films", "design": {"base": "B", "second": "C", "second_percent": 20, "third": null, "third_percent": 0, "fourth": null, "fourth_percent": 0, "packing": 75}, "nominal_atomic_percent": {"B": 80.0, "C": 20.0}, "method": "One cell of this glass, which learned potentials quenched from the melt and DFT then relaxed. One cell's values scatter about the glass's. Springs hindered gas molecules from forming while it was hot, and where there is Si they also hinder any O from bonding to C or H. The density is an input. So fast a quench leaves far more dangling bonds than a real film has, and the composition may really crystallise or unmix. VASP then calculated the cells in r²SCAN+rVV10 at one k-point, without spin. A cell counts as relaxed if no force is over 0.15 eV/Å. A learned potential proposes how the ions follow a strain or a field, and directions in which it slides are pinned. That can leave one cell's modulus a fifth too high. The moduli are Voigt's averages, an upper bound. Neighbours are counted within 0.4 Å of the sum of their covalent radii but not across four-membered rings, and their means are over the atoms other than hydrogen. The mean bond length averages each kind of bond's median, and leaves out bonds to hydrogen. The formation energy is from the elements' crystals and molecules, whose runs had their own cutoff and k-meshes, with no correction. The electrons' responses are plain r²SCAN's. The spectrum is of independent electrons on a finer mesh, with the empty bands raised by HSE06's shift. The index is at 633 nm, from ε∞ in a finite field, with that spectrum's dispersion. A defect's absorption can pull a cell's index below √ε∞.", "check_against_measurements": {"summary": "Against measurements on deposited films, at their measured densities, this method's mean error, and its root-mean-square error in a change, were: Young's modulus 15% high and 31% (9 cases, and 4 with no value); index 31% high and 76% (10 cases, and 7 with no value); dielectric constant κ 4% low and 23% (13 cases, and 1 with no value). Over amorphous materials of all sorts, they were 1% high and 2% for 50 bond lengths, and 1% high and 13% for 53 coordination numbers. The index did no better than predicting no change. No formation energy or thermal conductivity was compared.", "properties": {"Young's modulus": {"bar": "missed, with an error in a change of 31%, against a bar of 22% and 143% for predicting no change", "least_change_taken_as_resolved": "37%"}, "dielectric constant κ": {"bar": "missed, with an error in a change of 23%, against a bar of 15% and 40% for predicting no change", "least_change_taken_as_resolved": "27%"}, "mean bond length": {"bar": "missed, with an error in a change of 2.7% among films, against a bar of 2% and 22% for predicting no change", "least_change_taken_as_resolved": "4%"}, "mean coordination number": {"bar": "missed, with an error in a change of 13% (15% among films), against a bar of 10% and 69% for predicting no change", "least_change_taken_as_resolved": "17%"}}, "failed": {"refractive index": "an error in a change of 76%, against a bar of 3.5% and 18% for predicting no change"}}, "atoms_in_the_cell": {"B": 80, "C": 20}, "density_g_per_cm3": 1.972, "youngs_modulus_gpa": 238.06, "mean_coordination": 4.92, "mean_bond_length_angstrom": 1.745, "formation_energy_ev_per_atom": 0.323, "pressure_gpa": -8.419, "bulk_modulus_gpa": 127.843, "shear_modulus_gpa": 100.055, "hse06_gap_between_levels_at_gamma_ev": 0.738, "failures": ["It gave no response to a field. The electrons didn't reach self-consistency."], "structure_from_the_learned_potential": {"cubic_cell_side_angstrom": 9.763, "positions_angstrom": {"B": [[1.208, 2.149, 1.576], [4.306, 2.198, 0.615], [0.845, 9.414, 5.854], [6.295, 6.593, 8.124], [0.792, 6.267, 1.83], [9.266, 8.839, 5.12], [3.328, 2.117, 8.8], [7.851, 8.205, 4.653], [2.546, 8.186, 9.663], [1.935, 6.242, 0.429], [1.232, 2.338, 4.652], [7.363, 4.054, 2.575], [2.502, 4.426, 0.166], [6.302, 5.57, 6.335], [7.438, 0.224, 4.369], [6.719, 5.415, 3.589], [4.014, 2.772, 3.806], [4.024, 2.831, 5.633], [7.612, 5.181, 5.043], [5.589, 6.828, 3.75], [4.966, 2.795, 8.727], [6.061, 8.22, 2.759], [2.586, 2.639, 0.65], [3.578, 6.735, 0.575], [3.585, 1.196, 6.216], [9.411, 4.07, 9.529], [8.151, 3.653, 5.47], [3.536, 1.0, 3.316], [6.71, 3.801, 4.361], [2.365, 7.331, 1.861], [3.584, 3.864, 8.027], [5.096, 8.255, 6.686], [9.189, 8.152, 3.426], [1.569, 6.476, 3.322], [5.221, 4.534, 8.747], [4.739, 0.817, 1.882], [7.889, 3.21, 0.058], [7.917, 4.161, 8.23], [2.838, 1.817, 4.724], [6.36, 0.708, 8.353], [2.231, 4.731, 3.605], [6.943, 6.767, 5.056], [0.054, 1.104, 4.443], [9.591, 2.406, 0.254], [2.794, 0.881, 7.711], [3.745, 9.34, 7.139], [7.465, 2.373, 8.168], [5.981, 0.867, 4.854], [4.738, 5.186, 3.606], [7.97, 0.399, 2.534], [5.281, 1.588, 3.332], [0.682, 2.995, 8.543], [8.575, 5.475, 3.232], [2.249, 0.522, 2.012], [8.227, 2.91, 3.826], [9.411, 4.162, 4.368], [8.195, 1.416, 9.596], [9.653, 1.202, 8.618], [0.2, 3.641, 1.62], [6.338, 9.341, 0.652], [5.543, 2.609, 4.707], [4.637, 5.247, 5.8], [2.362, 7.581, 4.462], [6.336, 1.888, 1.67], [2.349, 9.07, 8.181], [3.87, 8.215, 1.229], [2.21, 4.625, 5.55], [5.31, 6.928, 5.66], [3.755, 3.822, 1.382], [1.05, 0.331, 7.574], [0.799, 9.378, 3.927], [4.133, 6.425, 4.605], [2.459, 6.06, 4.714], [5.33, 1.719, 6.216], [4.699, 9.761, 5.693], [5.35, 3.694, 0.547], [0.79, 5.069, 0.587], [4.166, 5.17, 0.165], [1.233, 1.315, 3.151], [0.694, 1.563, 6.236]], "C": [[6.768, 3.385, 1.251], [2.116, 9.027, 4.831], [9.58, 6.69, 2.958], [5.185, 8.984, 1.685], [6.233, 9.094, 8.893], [2.219, 3.269, 8.872], [2.449, 8.894, 1.315], [1.191, 3.902, 4.638], [5.959, 1.96, 7.707], [8.433, 1.361, 3.69], [3.543, 4.2, 6.378], [9.751, 2.588, 7.203], [8.475, 3.283, 6.978], [3.302, 0.207, 4.784], [5.89, 8.05, 8.026], [3.673, 4.146, 3.001], [8.967, 3.974, 2.821], [7.542, 8.75, 3.157], [6.556, 5.154, 7.943], [7.323, 0.726, 1.074]]}}, "structure_relaxed_by_dft": {"cubic_cell_side_angstrom": 9.763, "positions_angstrom": {"B": [[1.219, 2.17, 1.567], [4.335, 2.186, 0.612], [0.996, 9.168, 5.919], [6.304, 6.623, 8.097], [0.732, 6.292, 1.749], [9.368, 8.866, 5.055], [3.333, 2.116, 8.781], [7.879, 8.205, 4.706], [2.644, 8.306, 9.667], [2.021, 6.102, 0.634], [1.21, 2.248, 4.663], [7.348, 4.064, 2.615], [2.487, 4.353, 0.223], [6.206, 5.743, 6.436], [7.43, 0.145, 4.339], [6.734, 5.443, 3.672], [4.02, 2.804, 3.806], [4.013, 2.87, 5.612], [7.225, 5.093, 5.288], [5.577, 6.85, 3.736], [4.981, 2.793, 8.731], [6.072, 8.206, 2.751], [2.62, 2.6, 0.65], [3.553, 6.762, 0.541], [3.585, 1.231, 6.209], [9.388, 4.086, 9.525], [8.222, 3.772, 5.479], [3.574, 1.016, 3.291], [6.737, 3.756, 4.34], [2.378, 7.365, 1.991], [3.62, 3.869, 8.036], [5.005, 8.355, 6.675], [9.143, 8.107, 3.416], [1.482, 6.469, 3.336], [5.218, 4.538, 8.782], [4.814, 0.811, 1.887], [7.871, 3.186, 0.094], [7.889, 4.154, 8.27], [2.838, 1.805, 4.707], [6.4, 0.736, 8.364], [2.239, 4.649, 3.63], [6.894, 6.799, 5.071], [9.733, 1.049, 4.382], [9.548, 2.433, 0.21], [2.779, 0.915, 7.708], [3.778, 9.423, 7.162], [7.381, 2.369, 8.269], [6.017, 0.932, 4.826], [4.685, 5.28, 3.524], [7.96, 0.411, 2.509], [5.304, 1.618, 3.316], [0.706, 2.994, 8.548], [8.503, 5.484, 3.063], [2.24, 0.457, 2.091], [8.181, 2.925, 3.805], [9.491, 4.052, 4.348], [8.166, 1.401, 9.577], [9.651, 1.213, 8.53], [0.156, 3.639, 1.587], [6.352, 9.31, 0.637], [5.538, 2.655, 4.689], [4.608, 5.336, 5.9], [2.493, 7.553, 4.21], [6.317, 1.876, 1.647], [2.441, 9.064, 8.163], [3.876, 8.212, 1.269], [2.23, 4.576, 5.551], [5.232, 7.05, 5.646], [3.761, 3.801, 1.369], [1.067, 0.257, 7.518], [0.868, 9.39, 3.902], [4.086, 6.457, 4.58], [2.425, 6.012, 4.638], [5.317, 1.743, 6.2], [4.737, 0.032, 5.688], [5.357, 3.684, 0.559], [0.78, 5.019, 0.613], [4.168, 5.173, 0.167], [1.239, 1.276, 3.153], [0.71, 1.511, 6.273]], "C": [[6.766, 3.387, 1.286], [2.188, 8.988, 4.774], [9.541, 6.668, 2.88], [5.199, 8.963, 1.68], [6.243, 9.089, 8.889], [2.237, 3.274, 8.876], [2.392, 8.886, 1.317], [1.23, 3.829, 4.634], [5.96, 1.949, 7.67], [8.397, 1.38, 3.661], [3.539, 4.253, 6.436], [9.747, 2.53, 7.216], [8.55, 3.352, 7.007], [3.36, 0.223, 4.766], [5.858, 8.099, 7.978], [3.673, 4.163, 2.965], [8.98, 3.975, 2.818], [7.566, 8.721, 3.153], [6.596, 5.199, 8.114], [7.338, 0.699, 1.069]]}}, "run_times": ["melt and quenches on learned NEPs in LAMMPS, and an anneal on PET-MAD-S 1.6, 6 runs (100 atoms): 3,590 to 4,437 s each on 4 vCPUs (AMD EPYC).", "r²SCAN+rVV10 relaxation in VASP, 6 runs (100 atoms): 479 to 974 s each on 16 vCPUs (AMD EPYC, Intel Xeon).", "r²SCAN response to a field in VASP, with no result, 2 runs: 41 to 2,541 s each on 16 vCPUs (AMD EPYC).", "r²SCAN+rVV10 elastic constants in VASP, 4 runs (100 atoms): 710 to 1,193 s each on 16 vCPUs (AMD EPYC, Intel Xeon).", "HSE06 levels in VASP, 4 runs (100 atoms): 29 to 69 s each on 16 vCPUs (AMD EPYC, Intel Xeon).", "r²SCAN optical spectrum in VASP, 4 runs (100 atoms): 140 to 256 s each on 16 vCPUs (AMD EPYC, Intel Xeon).", "r²SCAN response to a field in VASP, 2 runs (100 atoms): 1,014 to 1,369 s each on 16 vCPUs (AMD EPYC).", "r²SCAN+rVV10 force constants in VASP, 2 runs (100 atoms): 345 to 526 s each on 16 vCPUs (AMD EPYC, Intel Xeon).", "r²SCAN+rVV10 elastic constants in VASP, with no result, 2 runs: 261 to 419 s each on 16 vCPUs (AMD EPYC, Intel Xeon)."]}